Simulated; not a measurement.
{"step": "Rh(CH2CHCHCH2)(Cp)* → Rh(cyclo[CCHCHCHCH])(CH2CHCHCH2)* + H*", "abbreviations": {"Cp": "cyclopentadienyl, C5H5"}, "face": "Rh(111)", "about": "Part of a network of reactions for the thermal atomic layer deposition of Rh on itself. The slab was cut from the crystal at rev-vdW-DF2's lattice (a = 3.811 Å), and is 6.6 Å thick, with its lowest 50% of atoms held. In rev-vdW-DF2's tests of this slab with Cl, CO and an adatom, a finer k-mesh than the energies' moved an energy of adsorption by up to 0.01 eV (0.6%), a wider cell (where the site was the same) by 0.04 eV (2.1%), and more held layers by 0.06 eV (3.0%), where the percentages are of those energies' mean size. The clean slab has no moment in rev-vdW-DF2, but r²SCAN+rVV10 has a magnetic state that is 3 meV an atom lower, which isn't used.", "method": "Plane-wave PAW DFT in our DFT code. rev-vdW-DF2 made the structures and vibrations, from starts that learned potentials proposed, and r²SCAN+rVV10, optB88-vdW and RPBE are single points on those structures. optB88-vdW is close kin to rev-vdW-DF2, so their agreement shows little, and RPBE has no dispersion, so it binds large fragments too weakly. A star marks what is adsorbed. Each fragment is alone in its cell on a clean face, where a film that grows is crowded and rough. Energies are electronic, with no zero-point energy unless they say so. The slab is Rh100, with its lowest 50 atoms held, in a cell of 1.57 nm² by 25 Å, with a dipole correction. Its k-mesh is 2×2 shifted for structures and 3×3 for energies, which are extrapolated from a Gaussian smearing of 0.2 eV. Each energy had a search for lower electronic states. rev-vdW-DF2's also tested for a magnet, and the other methods have spin only where it found one. Wavenumbers are with the slab held still, so by the reduced mass the stretch of a bond to one of its atoms is too low, by up to about half where that atom is much the lighter. Reactants and products are each at their lowest found, and apart, from runs that aren't among those timed here. For a metal complex that any cycle doses, a whole silane, H2, O2, O3 and N2O, that is only among the forms in which it lands from the gas. Free molecules and solids were relaxed in rev-vdW-DF2 too, in cells and meshes of their own, and each method has one cutoff for them and the slab. Atoms count as bonded within 1.22 times the sum of their covalent radii plus 0.1 Å, and hollows of different stacking aren't told apart.", "search": "The learned potential PET-MAD began 18 scans and 40 guesses with the bonds half made, and refined the lowest, which it also tried at 24 other places. Another learned potential climbed from 32 copies of the lowest tops. DFT tried 2 of the lowest paths, and a lower one may exist. Moves between sites and conformers are taken to be faster than the step. One calculator jumped between all these structures, which is the likely cause of any warning on its trajectory's energy.", "known_errors": ["Against 15 barriers of small molecules on Ru, Rh, Ir and NiAl, derived from measurements (three are those of functionals that match molecular beams, one of them RPBE), the mean absolute error was 0.41 eV (46% of the mean size) in rev-vdW-DF2, 0.50 (55%) in r²SCAN+rVV10, 0.35 (39%) in optB88-vdW and 0.16 (18%) in RPBE. On average rev-vdW-DF2 put the 7 from the gas 0.56 eV (77%) too low, the 5 splittings on the surface 0.29 eV (31%) too low and the 3 recombinations 0.28 eV (22%) too high. In rev-vdW-DF2, 29 differences between them of over 0.2 eV (0.87 on average) were 58% off, and 86% had the right sign. So rev-vdW-DF2 missed our pass mark (0.2 eV and 25%, with differences under 50% off and 85% right in sign). RPBE met it. Trends between faces are barely tested. No measured case had a halogen, a precursor or a large ligand, or was on Mo or a silicide.", "In all 26 whole reactions that were checked against tabulated enthalpies (of metal halides, carbonyls and RuO₄), all four methods put the way from the gaseous precursor to the film too far uphill, by a mean 1.6 to 1.9 eV a molecule (47% to 57% of the mean size). Their spread doesn't show this error, and how it's shared among the steps is unknown.", "A random 162 steps were searched again on PET-MAD alone, about three times as hard and from another seed. In rev-vdW-DF2 its top was over 0.1 eV lower (about 14% of a typical barrier) in 24, and that much higher in 11. Only 10 of the lower ones were converged saddles that lead to the products, and those were at most 0.5 eV lower.", "As a test of the program alone, VASP made r²SCAN+rVV10 single points on the same structures for 1099 steps of smaller fragments without spin. Its barriers differed from our DFT code's by a mean 0.004 eV (0.6% of their mean size), and by at most 0.03."], "outcome": "The top is a saddle that was converged on DFT's forces, with a negative curvature along its mode. DFT relaxations from its two sides gave the structures before and after it. Those could stop at 0.05 eV/Å, so either may be a shelf and no true minimum.", "top_above_the_reactants_eV": {"rev-vdW-DF2": 0.54, "r²SCAN+rVV10": 0.54, "optB88-vdW": 0.58, "RPBE": 0.69, "range": "0.15 eV, 26% of their mean size (0.04 eV without RPBE)"}, "top_above_the_free_molecule_eV": {"rev-vdW-DF2": -2.3, "r²SCAN+rVV10": -2.75, "optB88-vdW": -2.22, "RPBE": 0.12, "range": "2.87 eV, 155% of their mean size (0.53 eV without RPBE)", "signs": "differ, but only by RPBE's"}, "reaction_energy_eV": {"rev-vdW-DF2": -0.86, "r²SCAN+rVV10": -1.03, "optB88-vdW": -0.76, "RPBE": -0.59, "range": "0.44 eV, 54% of their mean size (0.27 eV without RPBE)", "signs": "agree"}, "rates": {"about": "By transition-state theory, at kT/h over the highest in free energy of the top and the two sides, with no tunnelling, diffusion or count of equivalent paths. Where two fragments meet, a constant is per site, and is to be multiplied by both coverages. The adsorbate's atoms vibrate harmonically on a rigid slab, with imaginary modes and those under 50 cm⁻¹ raised to that, which understates the entropy of what is loosely bound.", "°C": [200, 300, 400], "forward": {"rev-vdW-DF2_zero_point_change_to_the_top_eV": -0.15, "rev-vdW-DF2_prefactor_over_the_top_at_300_°C_per_s": "1.7e+12", "log10_rate_constant_per_s": {"rev-vdW-DF2": [8.0, 8.8, 9.4], "r²SCAN+rVV10": [7.9, 8.7, 9.3], "optB88-vdW": [7.6, 8.4, 9.1], "RPBE": [6.4, 7.4, 8.2], "range": [1.6, 1.4, 1.2], "range_without_RPBE": [0.4, 0.4, 0.3]}}, "backward": {"rev-vdW-DF2_zero_point_change_to_the_top_eV": -0.01, "rev-vdW-DF2_prefactor_over_the_top_at_300_°C_per_s": "1.1e+13", "log10_rate_constant_per_s": {"rev-vdW-DF2": [-1.8, 0.9, 2.7], "r²SCAN+rVV10": [-3.6, -0.6, 1.4], "optB88-vdW": [-1.1, 1.4, 3.2], "RPBE": [-0.6, 1.9, 3.6], "range": [3.0, 2.5, 2.2], "range_without_RPBE": [2.5, 2.0, 1.8]}}, "from_the_gas": {"about": "Of an ideal gas that is trapped at every collision, and then either leaves or takes this step, on 15 sites a nm².", "collisions_per_site_and_s_at_10_Pa": [5400.0, 4900.0, 4500.0], "log10_chance_per_collision": {"rev-vdW-DF2": [0.0, 0.0, 0.0], "r²SCAN+rVV10": [0.0, 0.0, 0.0], "optB88-vdW": [0.0, 0.0, 0.0], "RPBE": [-5.2, -5.2, -5.1], "range": [5.2, 5.2, 5.1], "range_without_RPBE": [0.0, 0.0, 0.0]}}}, "in_rev-vdW-DF2": {"apart": {"Rh(CH2CHCHCH2)(Cp)*": "Rh to 3 Rh; C to 1 Rh (×5)", "Rh(cyclo[CCHCHCHCH])(CH2CHCHCH2)*": "Rh to 4 Rh; C to 1 Rh (×7)", "H*": "H to 3 Rh"}, "along_the_path": {"before": {"eV_against_the_top_on_the_structures_mesh": -0.31, "parting_C16–H17_Å": 1.13, "bonded": "Rh to 4 Rh; C to 1 Rh (×3); C to 2 Rh; H to 1 Rh"}, "top": {"eV_against_the_top_on_the_structures_mesh": 0.0, "parting_C16–H17_Å": 1.6, "bonded": "Rh to 4 Rh; C to 1 Rh (×3); C to 2 Rh; H to 1 Rh"}, "after": {"eV_against_the_top_on_the_structures_mesh": -0.53, "parting_C16–H17_Å": 2.91, "bonded": "Rh to 4 Rh; C to 1 Rh (×3); C to 2 Rh; H to 3 Rh"}}, "at_the_top": {"bonds_to_the_slab_Å": {"Rh1–Rh(s)": [2.54, 2.58, 2.86, 3.07], "C2–Rh(s)": [2.13], "C14–Rh(s)": [2.14], "C16–Rh(s)": [2.02, 2.21], "H17–Rh(s)": [1.62], "C18–Rh(s)": [2.25]}, "own_bonds_Å": {"Rh1–C5": 2.23, "C2–C5": 1.46, "Rh1–C7": 2.11, "C5–C7": 1.44, "Rh1–C9": 2.22, "C7–C9": 1.41, "Rh1–C12": 2.26, "C12–C14": 1.48, "C14–C16": 1.48, "C16–C18": 1.44, "Rh1–C20": 2.11, "C12–C20": 1.44, "C18–C20": 1.47}, "bader_charge_e": -0.07, "bader_charges_e": {"Rh1": 0.32, "C2": -0.1, "C5": -0.06, "C7": -0.07, "C9": -0.1, "C12": -0.08, "C14": -0.09, "C16": -0.17, "C18": -0.08, "C20": -0.07}, "work_function_eV": {"clean": 5.42, "with_it": 4.43}, "d_band_centre_of_the_bonded_atoms_when_clean_eV": -1.77, "largest_move_of_a_slab_atom_Å": 0.26, "wavenumbers_cm-1": "780i 57 75 97 116 138 149 174 203 242 284 286 320 324 343 397 417 437 522 551 555 584 671 710 710 754 769 804 811 857 874 888 912 929 954 962 972 999 1012 1038 1077 1134 1164 1201 1213 1268 1288 1345 1348 1394 1414 1468 1859 2901 2986 2992 3031 3039 3053 3062 3073 3091 3117", "structure_Å": "Rh1 0.00 0.00 2.09; C2 -2.64 1.48 2.30; H3 -3.73 1.33 2.33; H4 -2.38 2.52 2.54; C5 -1.92 0.50 3.10; H6 -2.46 -0.42 3.35; C7 -0.76 0.80 3.89; H8 -0.54 0.18 4.77; C9 0.16 1.77 3.43; H10 1.10 1.91 3.97; H11 -0.15 2.60 2.81; C12 0.43 -2.01 3.03; H13 -0.36 -2.24 3.74; C14 0.98 -3.06 2.14; H15 0.86 -4.10 2.47; C16 2.31 -2.57 1.72; H17 3.49 -3.64 1.75; C18 2.56 -1.30 2.35; H19 3.55 -0.85 2.47; C20 1.45 -1.01 3.25; H21 1.60 -0.47 4.19; Rh(s) 0.59 1.37 -0.01; Rh(s) 1.92 -0.99 0.22; Rh(s) -2.11 1.26 0.25; Rh(s) -0.85 -1.11 -0.03; Rh(s) 0.51 -3.39 0.08; Rh(s) 3.29 -3.40 0.16"}}, "notes": ["Whatever has over nine atoms other than H is in a wider cell than the rest. Each energy is taken against its own cell's clean slab."], "doubts": ["Some of these results are doubtful; see the notes after them."], "notes_on_the_results": {"doubts": ["Rh(CH2CHCHCH2)(Cp)* has a ring that lies on the slab, and holds its Rh by only one carbon, so it's well on the way to splitting.", "Rh(cyclo[CCHCHCHCH])(CH2CHCHCH2)* has a ring that lies on the slab, and holds its Rh by only one carbon, so it's well on the way to splitting."]}, "run_times": ["a search for a fragment's poses with the learned potential PET-MAD (121 atoms): 1,165 s on 16 vCPUs (AMD EPYC).", "a search for a step's saddles with the learned potential PET-MAD (121 atoms): 1,880 s on 16 vCPUs (AMD EPYC).", "rev-vdW-DF2 search for a saddle and its ends in our DFT code, with the learned potential PET-MAD choosing the steps, 2 runs (121 atoms): 1,347 to 3,388 s each on 16 vCPUs (AMD EPYC, Intel Xeon).", "rev-vdW-DF2 relaxation of a slab in our DFT code (100 atoms): 59 s on 16 vCPUs (AMD EPYC).", "rev-vdW-DF2 single point on a slab in our DFT code, with a search for lower electronic states, 3 runs (100 to 121 atoms): 37 to 961 s each on 16 vCPUs (AMD EPYC).", "r²SCAN+rVV10 single point on a slab in our DFT code, with a search for lower electronic states, 2 runs (100 to 121 atoms): 352 to 441 s each on 16 vCPUs (AMD EPYC).", "optB88-vdW single point on a slab in our DFT code, with a search for lower electronic states, 2 runs (100 to 121 atoms): 75 to 180 s each on 16 vCPUs (AMD EPYC, Intel Xeon).", "RPBE single point on a slab in our DFT code, with a search for lower electronic states, 2 runs (100 to 121 atoms): 57 to 205 s each on 16 vCPUs (AMD EPYC, Intel Xeon).", "searches for saddles and their ends with a learned potential, and not DFT (121 atoms): 34 s on one shared H100.", "rev-vdW-DF2 force constants of an adsorbate by finite differences in our DFT code, 4 runs (121 atoms): 1,020 to 1,291 s each on 16 vCPUs (AMD EPYC)."]}